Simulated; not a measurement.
{"formula": "Sc3SiSe2", "space_group": "C2/c", "property": "surface energy and work function", "of": {"face": "(1 3 1)", "termination": "Sc3SiSe2, with Sc3SiSe2 at 2.73 Å beneath it as cut"}, "method": {"name": "r²SCAN on a slab", "program": "dft", "known_error": "In our r²SCAN tests, work functions were 0.2 eV too low on average and up to 0.7 (37 faces of 16 crystals), and five elements' mean surface energies within 21% of measurement; compounds' are untested."}, "notes": ["The surface stress is rough: in our test on one face of a metal, it went from 0.8 to 1.9 N/m with the mesh and the thickness.", "The cut breaks 8.9 Sc–Se (2.73 to 2.80 Å) and 4.4 Sc–Si (2.67 to 2.70 Å) bonds per nm², for the two new faces together.", "The slab is bare and stoichiometric. A learned potential (PET-OMat) chose its cut and starting positions, from which r²SCAN relaxed it. A reconstruction may have been missed, and no other thickness was tried."], "structure": {"cell": {"a": 6.743, "b": 11.587, "c": 6.688, "beta": 109.72}, "sites": [["Sc", "4c", 0.25, 0.25, 0], ["Sc", "8f", 0.2329, 0.0778, 0.4995], ["Si", "4e", 0, 0.9133, 0.25], ["Se", "4e", 0, 0.2538, 0.25], ["Se", "4e", 0, 0.5826, 0.25]], "relaxed_in": "r²SCAN", "starting_structure": "a calculated one from the Alexandria database", "slab": {"atoms": 48, "thickness_A": 10.9, "surface_cell": {"a": 8.63, "b": 10.98, "gamma": 71.8}}}, "values": {"surface_energy_J_per_m2": 0.67, "work_function_eV": 3.49, "tensile_surface_stress_averaged_over_directions_N_per_m": 1.6, "outer_atoms_move_out_from_slab_middle_A": {"Sc": {"least": -0.25, "greatest": -0.11}, "Se": 0.13, "Si": 0.12}}, "ground_state": {"method": "r²SCAN", "program": "dft", "energy_above_hull_meV_per_atom": 0, "magnetic_order": "none"}, "run_times": {"this_property": ["The learned potential PET-OMat, first guess at the structure, which DFT may not use (12 atoms): 11 s on 4 vCPUs (AMD EPYC).", "The learned potential PET-OMat, screening and relaxations of candidate slabs, 3 runs (at most 112 atoms): from 33 s (1 face) to 4.0 min (17 faces) on 16 vCPUs (AMD EPYC), summing to 5.4 min.", "r²SCAN relaxation in a fixed cell, 5 runs (cell with vacuum): from 48 s (48 atoms, 20 k-points, 5 steps) to 92 s (48 atoms, 18 k-points, 4 steps) on 16 vCPUs (AMD EPYC), summing to 5.9 min.", "r²SCAN single point, 10 runs: from 43 s (12 atoms, 840 k-points) to 2.0 min (48 atoms, 45 k-points, cell with vacuum) on 16 vCPUs (AMD EPYC), summing to 12 min.", "Together these used 6.3 vCPU-hours.", "These runs were for 5 cuts of its faces together."]}}